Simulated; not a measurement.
{"formula": "Zn2SnSe4", "space_group": "I-4", "property": "point defect", "of": {"defect": "Zn on Sn's site"}, "method": {"name": "HSE06 supercell at one k-point, with the atoms held where r²SCAN+rVV10 left them after a search in PBEsol, and corrected for its size", "program": "VASP 6.6.1, with our DFT code for the band gap and the permittivities, and pydefect 0.10.1 for the correction", "known_error": "This sort of defect wasn't checked systematically, but donors' levels deeper than 0.1 eV were 0.3 eV from measured ones on average, and anion vacancies' 0.5 eV; it binds localised holes less deeply than our study in r²SCAN, by up to 2 eV in the widest gaps."}, "notes": ["Charges from +2 to −2 were calculated, in a supercell of 56 atoms whose images lie 11.2 Å apart. There, at one mean-value k-point, away from Γ, VASP relaxed 15 defect structures with PBEsol, and then, with r²SCAN+rVV10, the best at each charge that the defect held. A relaxation stops, often at its first step in the second functional, once it is predicted to gain under 4 meV more in the first or 8 meV in the second, and that gain is counted. One that runs out of steps may have up to 50 meV left. The size correction (after Kumagai and Oba) uses a static permittivity of 10.3 to 10.5 by axis.", "Only the nearest neighbours are listed, so longer bonds may be left out.", "The remaining notes are on the crystal's structure and ground state.", "The gap in r²SCAN+rVV10 is typically 20 to 30% too narrow, by our tests.", "With spin–orbit coupling a gap in r²SCAN+rVV10 is usually too narrow, so it needn't be nearer the real one than the gap without."], "caution": "Some of these results are doubtful; see the notes after them.", "structure": {"cell": {"a": 5.586, "c": 11.244}, "sites": [["Zn", "2a", 0, 0, 0], ["Zn", "2c", 0, 0.5, 0.25], ["Sn", "2b", 0, 0, 0.5], ["Se", "8g", 0.2277, 0.2586, 0.8634]], "relaxed_in": "r²SCAN+rVV10", "starting_structure": "a calculated one from the Alexandria database"}, "values": {"host_band_gap_eV": 1.77, "stable_charges": [0, -1, -2], "further_charges_may_be_stable": true, "transition_levels": [{"charges": "0/-1", "above_valence_band_eV": null, "below_conduction_band_eV": null}, {"charges": "-1/-2", "above_valence_band_eV": 0.75, "below_conduction_band_eV": 1.02}]}, "ground_state": {"method": "r²SCAN+rVV10", "program": "our DFT code", "energy_above_hull_meV_per_atom": 27, "magnetic_order": "none"}, "notes_on_the_results": {"notes": ["VASP then ran HSE06 on three of the defect's structures and on the perfect cell, with the atoms held. Those are the states that were stable in r²SCAN or might become so, and the hybrid hasn't tested any other charge. The valence-band top is the perfect cell's highest level, moved by r²SCAN's step from its k-point to the true top, and the gap of 1.8 eV is HSE06's by our DFT code. These values leave out spin–orbit coupling, which narrows the ground state's gap by 0.11 eV.", "As the Fermi level rises through the gap, the defect's charge goes from 0 to −1, then −2. (0/−1) isn't settled: at a charge of 0, a further hole may well be held like the one before it, but this method can't show by how much. (−1/−2) lies 0.75 eV above the valence-band top and 1.02 eV below the conduction-band bottom. It isn't known whether the defect can turn positive.", "Counting from the valence-band top, the study from r²SCAN+rVV10's energies, in the same gap, has (0/−1) not settled; (−1/−2) at 0.93 eV. That study's energy at a charge of −1 isn't plain r²SCAN's, whose self-interaction tends to spread a carrier. The trapped hole's energy is taken from its orbital, as calculated in the same structure without that carrier.", "At a charge of −2, it has 4 Se at 2.45 Å, where Sn had 4 Se at 2.55 Å. At a charge of −1, with one unpaired electron and 54% of the atoms' spin on one Se, it has 4 Se at 2.41 to 2.50 Å, where Sn had 4 Se at 2.55 Å.", "With self-interaction taken out, the study in r²SCAN traps a hole 0.93 eV from the valence-band top, at a charge of −1. Methods can differ by half an eV or more on such a carrier, even on one structure.", "Another form of this crystal is 2 meV per atom lower, so this one may be unstable to a distortion that this supercell can't hold."]}, "run_times": {"this_property": ["Our DFT code, r²SCAN single point, 2 runs (7 atoms): 6 s (4×4×4 k-mesh) and 11 s (245 k-points) on 4 vCPUs (AMD EPYC).", "Our DFT code, r²SCAN single point with band energies, 3 runs (7 atoms): from 7 s (4×4×4 k-mesh, bands at 3 k-points) to 11 s (4×4×4 k-mesh, bands at 49 k-points) on 4 vCPUs (AMD EPYC), summing to 26 s.", "Our DFT code, HSE06 single point with band energies (7 atoms, 5×5×5 k-mesh, bands at 2 k-points): 86 s on 16 vCPUs (AMD EPYC).", "Our DFT code, r²SCAN DFPT Γ-point phonons, permittivity and Born charges with their ground state (7 atoms, 128 k-points, further k-points of its own for the field's response): 49 s on 16 vCPUs (AMD EPYC).", "pydefect, finite-size charge corrections, 22 runs: 2 to 4 s each on 4 vCPUs (AMD EPYC), summing to 48 s.", "Its runs, timed or not, include those on the perfect crystal, and the semilocal search for the defect's structures."]}}